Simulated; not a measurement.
{"formula": "Sr8P5F", "space_group": "I-4", "property": "Seebeck coefficient against doping and temperature", "of": {"carriers": "electrons"}, "method": {"name": "Boltzmann equation at a constant relaxation time, on r²SCAN's bands with spin–orbit coupling and without rVV10", "program": "The DFT code and BoltzTraP2 26.3.1", "known_error": "In our only tests with gaps over 1 eV in r²SCAN, on three oxides and TiCoSb, whose gaps reach 2.2 eV, it fell short of all 14 measured coefficients, typically by a third."}, "notes": ["BoltzTraP2 interpolated the bands from 78 k-points that symmetry leaves distinct, and misses further points near the edges by about 1 meV.", "Each mass is that of one parabolic band with as many electrons and the same conductivity or Seebeck coefficient.", "The values without an axis are for grains of all orientations side by side.", "While one sign of carrier conducts, the coefficient depends on how the relaxation time changes with energy, and not on its length. The second set of values has scattering in proportion to the density of states, which in doped crystals missed measurements by more, nearly always falling short, and sometimes had the wrong sign.", "The highest power factor is sought among the dopings of 10¹⁷ to 10²¹ per cm³ that give the coefficient the carriers' own sign, and leave the Fermi level within 0.5 eV of the gap.", "Doping only moves the Fermi level in the static crystal's bands, which is crude at 10²¹ per cm³. Phonon drag and polarons are left out, and whether the crystal can be so doped or so heated isn't calculated.", "The remaining notes are on the crystal's structure and ground state.", "The gap in r²SCAN+rVV10 is typically 20 to 30% too narrow, by our tests."], "structure": {"cell": {"a": 9.104, "c": 9.268}, "sites": [["Sr", "8g", 0.0632, 0.1873, 0.3035], ["Sr", "8g", 0.0734, 0.311, 0.9264], ["P", "2a", 0, 0, 0], ["P", "8g", 0.1309, 0.2501, 0.6169], ["F", "2c", 0, 0.5, 0.25]], "relaxed_in": "r²SCAN+rVV10", "starting_structure": "a calculated one from the Alexandria database"}, "values": {"net_doping_per_cm3": [1e+18, 1e+19, 1e+20, 1e+21], "seebeck_coefficient_microvolt_per_K": {"300 K": [-384, -198, -69, -20], "600 K": [-488, -294, -130, -35], "900 K": [-553, -357, -178, -51]}, "seebeck_coefficient_with_scattering_by_density_of_states_microvolt_per_K": {"300 K": [-322, -140, -25, 12], "600 K": [-416, -222, -62, 23], "900 K": [-474, -278, -100, 21]}, "seebeck_coefficient_by_axis_microvolt_per_K": {"a": {"300 K": [-379, -193, -64, -20], "600 K": [-480, -287, -124, -29], "900 K": [-545, -349, -171, -44]}, "c": {"300 K": [-388, -201, -71, -20], "600 K": [-493, -299, -134, -38], "900 K": [-558, -362, -182, -54]}}, "conductivity_over_relaxation_time_1e18_per_ohm_m_s": {"300 K": [0.068, 0.65, 5.2, 26], "600 K": [0.057, 0.55, 4.7, 24], "900 K": [0.047, 0.46, 4.1, 21]}, "conductivity_over_relaxation_time_by_axis_1e18_per_ohm_m_s": {"a": {"300 K": [0.042, 0.4, 2.9, 13], "600 K": [0.033, 0.32, 2.6, 12], "900 K": [0.026, 0.26, 2.2, 11]}, "c": {"300 K": [0.12, 1.2, 9.7, 50], "600 K": [0.1, 1.0, 8.9, 47], "900 K": [0.087, 0.86, 7.7, 42]}}, "undoped_seebeck_coefficient_microvolt_per_K": {"900 K": -357}, "undoped_seebeck_coefficient_with_scattering_by_density_of_states_microvolt_per_K": {"900 K": -706}, "undoped_seebeck_coefficient_by_axis_microvolt_per_K": {"a": {"900 K": -58}, "c": {"900 K": -632}}, "undoped_conductivity_over_relaxation_time_1e18_per_ohm_m_s": {"900 K": 0.0012}, "undoped_conductivity_over_relaxation_time_by_axis_1e18_per_ohm_m_s": {"a": {"900 K": 0.00089}, "c": {"900 K": 0.0019}}, "undoped_carriers_of_each_sign_per_cm3": {"900 K": 1.9e+16}, "fermi_level_above_the_conduction_band_bottom_eV": {"300 K": [-0.05, 0.02, 0.15, 0.45], "600 K": [-0.16, -0.04, 0.13, 0.44], "900 K": [-0.31, -0.12, 0.08, 0.41]}, "conductivity_mass_in_electron_masses": {"300 K": [0.42, 0.43, 0.55, 1.1], "600 K": [0.5, 0.51, 0.6, 1.2], "900 K": [0.6, 0.61, 0.7, 1.3]}, "seebeck_mass_in_electron_masses": {"300 K": [0.43, 0.44, 0.51, 0.67], "600 K": [0.48, 0.49, 0.54, 0.58], "900 K": [0.53, 0.53, 0.57, 0.57]}, "highest_power_factor_over_relaxation_time_1e10_W_per_m_K2_s": {"300 K": 2.8, "600 K": 7.9, "900 K": 13}, "doping_at_that_power_factor_per_cm3": {"300 K": 3e+19, "600 K": 9e+19, "900 K": 2e+20}, "seebeck_coefficient_at_that_power_factor_microvolt_per_K": {"300 K": -133, "600 K": -134, "900 K": -148}, "gap_of_these_bands_eV": 1.37}, "ground_state": {"method": "r²SCAN+rVV10", "program": "dft", "energy_above_hull_meV_per_atom": 49, "magnetic_order": "none"}, "notes_on_the_results": {"notes": ["The bands have a gap of 1.37 eV, against a gap of 1.38 eV without spin–orbit coupling.", "Within 0.3 eV of their bottom, the conduction bands have minima at Γ (one valley).", "The undoped values hang on the gap, and the coefficient above all on the assumption that electrons and holes have the same relaxation time. At 900 K they hold only for a perfect crystal, since a real one's defects can outnumber so few carriers. At 300 and 600 K the gap is too wide for the sums to give them."]}, "run_times": {"this_property": ["r²SCAN single point, 2 runs (14 atoms): 21 s (3×3×3 k-mesh) and 34 s (96 k-points) on 4 vCPUs.", "r²SCAN single point with band energies, 2 runs (14 atoms, 3×3×3 k-mesh): 11 s (bands at 3 k-points) and 58 s (bands at 44 k-points) on 4 vCPUs (Intel Xeon).", "r²SCAN+SOC single point with band energies, 3 runs (14 atoms, 3×3×3 k-mesh): from 17 s (bands at 18 k-points) to 36 s (bands at 54 k-points) on 16 vCPUs (AMD EPYC), summing to 75 s.", "BoltzTraP2, band interpolation and Boltzmann transport (14 atoms, 32 bands, 78 irreducible k-points): 7 s on 4 vCPUs (Intel Xeon).", "BoltzTraP2, band interpolation and search for valleys (14 atoms, 32 bands, 78 irreducible k-points): 2 s on 4 vCPUs (Intel Xeon).", "Together these used 29 vCPU-minutes."]}}